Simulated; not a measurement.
{"series": "HCOO* → CO2* + H* on Rh(111)", "what_changes": "the layer that covers the face", "about": "These values are gathered from the members' own records, and the series may have further members that aren't given here. A pair of members is compared in the methods that have both. The methods disagree on it if two put it in opposite orders, each by more than any stated margin, and it's otherwise too close to tell if one is within that margin. Signs are counted likewise. A percentage is null where the mean size is within the margin. Agreement between methods doesn't show that they're right.", "quantities": [{"quantity": "the top above the reactants, in eV", "methods_and_checks": ["Plane-wave PAW DFT. rev-vdW-DF2 made the structures and vibrations, from starts that learned potentials proposed, and r²SCAN+rVV10, optB88-vdW and RPBE are single points on those structures. optB88-vdW is close kin to rev-vdW-DF2, so their agreement shows little. RPBE has no dispersion, so it binds large fragments too weakly, to the slab and to each other. A star marks what is adsorbed. Energies are electronic, with no zero-point energy unless they say so. PET-MAD ran with D3 dispersion. A covered cell keeps its whole layer, and no barrier to getting through that is counted. Against 15 barriers of small molecules on Ru, Rh, Ir and NiAl, derived from measurements (three are those of functionals that match molecular beams, one of them RPBE), the mean absolute error was 0.41 eV (46% of the mean size) in rev-vdW-DF2, 0.50 (55%) in r²SCAN+rVV10, 0.35 (39%) in optB88-vdW and 0.16 (18%) in RPBE. On average rev-vdW-DF2 put the 7 from the gas 0.56 eV (77%) too low, the 5 splittings on the surface 0.29 eV (31%) too low and the 3 recombinations 0.28 eV (22%) too high. In rev-vdW-DF2, 29 differences between them of over 0.2 eV (0.87 on average) were 58% off, and 86% had the right sign. So rev-vdW-DF2 missed our pass mark (0.2 eV and 25%, with differences under 50% off and 85% right in sign). RPBE met it. Trends between faces are barely tested. No measured case had a halogen, a precursor or a large ligand, or was on Mo or a silicide. That check is of clean faces. Among spectators only two values were checked, water's binding among O on Ru and CO's barrier to burning among O on Rh (with 0.44 of a layer, against the measured 0.5), and the mean absolute error was 0.18 eV (20% of the mean size) in rev-vdW-DF2, 0.33 (37%) in r²SCAN+rVV10, 0.18 (21%) in optB88-vdW and 0.27 (30%) in RPBE. These are too few for a pass."], "members": [{"member": "none", "rev-vdW-DF2": 0.89, "r²SCAN+rVV10": 0.8, "optB88-vdW": 1.0, "RPBE": 1.02}, {"member": "CO*, 6 in the cell, or 6.0 a nm²", "note": "Its own record lists doubts.", "rev-vdW-DF2": 1.25, "r²SCAN+rVV10": 1.26, "optB88-vdW": 1.15, "RPBE": 0.83}, {"member": "F*, 12 in the cell, or 11.9 a nm²", "note": "The saddle's mode hardly changes the reacting C–H distance, so it's mainly another motion, such as a turn, a slide or an approach to the slab. Its own record lists doubts.", "rev-vdW-DF2": 1.07, "r²SCAN+rVV10": 1.27, "optB88-vdW": 1.08, "RPBE": 0.78}], "agreement": {"margin": 0.05, "all methods but RPBE": {"on_each_member's_sign": {"agree": 3, "disagree": 0}, "on_each_pair's_order": {"agree": 2, "disagree": 0, "too_close_to_tell": 1}}, "all methods": {"on_each_member's_sign": {"agree": 3, "disagree": 0}, "on_each_pair's_order": {"agree": 0, "disagree": 2, "too_close_to_tell": 1}}, "r²SCAN+rVV10 against rev-vdW-DF2": {"on_each_member's_sign": {"agree": 3, "disagree": 0}, "on_each_pair's_order": {"agree": 2, "disagree": 0, "too_close_to_tell": 1}, "mean_difference": 0.04, "mean_absolute_difference_as_percent_of_the_mean_size": 9.3, "mean_absolute_difference_in_changes_between_members_as_percent_of_their_mean_size": 80.6}, "optB88-vdW against rev-vdW-DF2": {"on_each_member's_sign": {"agree": 3, "disagree": 0}, "on_each_pair's_order": {"agree": 3, "disagree": 0}, "mean_difference": 0.00667, "mean_absolute_difference_as_percent_of_the_mean_size": 6.9, "mean_absolute_difference_in_changes_between_members_as_percent_of_their_mean_size": 58.3}, "RPBE against rev-vdW-DF2": {"on_each_member's_sign": {"agree": 3, "disagree": 0}, "on_each_pair's_order": {"agree": 0, "disagree": 2, "too_close_to_tell": 1}, "mean_difference": -0.193, "mean_absolute_difference_as_percent_of_the_mean_size": 26.2, "mean_absolute_difference_in_changes_between_members_as_percent_of_their_mean_size": 152.8}}}]}